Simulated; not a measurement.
{"formula": "AgBS2O8", "space_group": "P4/ncc", "property": "elastic stiffness", "method": {"name": "r²SCAN, from the stresses under strains of about 1% with the atoms relaxed, at 0 K", "program": "dft", "known_error": "In our tests of r²SCAN on semiconductors and insulators without moments, the bulk modulus was typically 6% from the measured one (167 crystals), and the shear modulus 4%, mostly too high (57)."}, "notes": ["The constants are the independent ones, in Voigt's notation, with x along a and y in the plane of a and b.", "The first three moduli are a polycrystal's, as Hill's means of Reuss's and Voigt's bounds, and they give the sound speeds and the Debye temperature. The hydrostatic bulk modulus is a single crystal's, in the limit of zero pressure. The minimum conductivity is Cahill's estimate of what vibrations alone would carry in the same solid fully disordered, at high temperature, and isn't the crystal's.", "An elastically stable crystal can still have unstable vibrations.", "The remaining notes are on the crystal's structure and ground state.", "r²SCAN puts Cu's and Ag's filled d levels too high, so such a compound's gap is typically 0.8 to 1.5 eV too narrow, and can close."], "caution": "Some of these results are doubtful; see the notes after them.", "values": {"bulk_modulus_GPa": 39.6, "shear_modulus_GPa": 13.3, "young_modulus_GPa": 35.8, "poisson_ratio": 0.35, "elastically_stable": true, "elastic_constants_GPa": {"C11": 51.2, "C12": 36.4, "C13": 20.1, "C33": 108, "C44": 6.4, "C66": 26.0}, "density_g_per_cm3": 3.75, "hydrostatic_bulk_modulus_GPa": 38.8, "bulk_modulus_bounds_GPa": [38.8, 40.4], "shear_modulus_bounds_GPa": [9.8, 16.7], "universal_anisotropy_index": 3.6, "bulk_over_shear_modulus": 2.99, "young_moduli_along_x_y_z_GPa": [25.0, 25.0, 99.1], "linear_compressibilities_along_x_y_z_per_TPa": [10.2, 10.2, 5.46], "longitudinal_sound_speed_km_per_s": 3.91, "transverse_sound_speed_km_per_s": 1.88, "mean_sound_speed_km_per_s": 2.11, "debye_temperature_K": 279, "minimum_lattice_thermal_conductivity_W_per_m_K": 0.84}, "structure": {"origin_choice": 2, "cell": {"a": 8.68, "c": 7.298}, "sites": [["Ag", "4c", 0.25, 0.25, 0.0749], ["B", "4b", 0.75, 0.25, 0], ["S", "8f", 0.0875, 0.9125, 0.25], ["O", "16g", 0.0616, 0.115, 0.8277], ["O", "16g", 0.1122, 0.7176, 0.8908]], "relaxed_in": "r²SCAN", "starting_structure": "a calculated one from the Open Quantum Materials Database"}, "ground_state": {"method": "r²SCAN", "program": "dft", "energy_above_hull_meV_per_atom": 0, "magnetic_order": "none"}, "notes_on_the_results": {"notes": ["The crystal is so anisotropic that its polycrystal's shear modulus, and what follows from that, is only a rough guide."]}, "run_times": {"this_property": ["r²SCAN relaxation in a fixed cell for the elastic constants, 5 runs (48 atoms, 36 k-points): from 15 s (2 steps) to 43 s (7 steps) on 16 vCPUs (AMD EPYC), summing to 2.8 min."]}}